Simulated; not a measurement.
{"material": "Sr₀.₅Pb₀.₅Sn₀.₅Ti₀.₅O₃/KTa₀.₅Sb₀.₅O₃ on Sr₀.₅Pb₀.₅Sn₀.₅Ti₀.₅O₃(001)", "family": "junctions of perovskite oxides", "design": {"substrate": "Sr0.5Pb0.5Sn0.5Ti0.5O3", "face": "001", "first": "Sr0.5Pb0.5Sn0.5Ti0.5O3", "second": "KTa0.5Sb0.5O3"}, "junction": "Sr₀.₅Pb₀.₅Sn₀.₅Ti₀.₅O₃/KTa₀.₅Sb₀.₅O₃ on Sr₀.₅Pb₀.₅Sn₀.₅Ti₀.₅O₃(001)", "structure": "perovskite", "substrate": "Sr₀.₅Pb₀.₅Sn₀.₅Ti₀.₅O₃", "face": "(001)", "method": {"program": "dft", "version": "0.2.0 for most permittivities and relaxations of superlattices", "settings": "PAW at 520 eV. Each layer is relaxed in r²SCAN as a strained bulk crystal. Its band edges are those of a dielectric-dependent hybrid, which is PBE0 with its share of exact exchange set once to the inverse of the layer's electronic permittivity in r²SCAN. r²SCAN adds the shifts from a finer k-mesh and from spin–orbit coupling. The potentials at the atoms of an r²SCAN superlattice line up the two layers, whose middles are held while the interfaces relax, and the barriers are the mean of its two interfaces'."}, "check_against_measurements": {"summary": "The barrier for holes was compared with five measured junctions (Schafranek et al., 2011; Treske et al., 2015; Baniecki et al., 2017; Kim et al., 2019; Hoffmann et al., 2026), which are too few for a verdict. Two of the five are photoemission values that their authors think 0.3 and 0.4 eV too small, and two more junctions were left out since laboratories disagree. Its mean error was 0.58 eV in a value, more than the measured values' mean size of 0.34 eV, and 0.43 eV in a change between two junctions, which beats predicting no change (0.73 eV) only through one of the five. Two barriers calculated as 1.1 eV were measured as 0.16 and 0.30 eV, and one calculated as −0.54 eV as 0.15 eV. HSE06, which hadn't been chosen beforehand, did better on the same five, with 0.37 eV in a value and 0.16 eV in a change. The barrier for electrons did worse than predicting no change, with a mean error of 1.2 eV on six junctions, whose values were derived from valence offsets and gaps, or from tunnelling fits that their authors call underestimates (Kim et al., 2017 and 2019; Cho et al., 2021). Alloys and the gaps are unchecked.", "properties": {"barrier for holes": {"bar": "missed, with too few cases, an error in a change of 0.43 eV, against a bar of 0.35 and 0.73 for predicting no change, and an error in a value of 0.58 eV, against a bar of 0.17", "least_change_taken_as_resolved": "0.75 eV"}}, "failed": {"barrier for electrons": "an error in a change of 0.83 eV, against a bar of 0.13 and 0.27 for predicting no change"}}, "warnings": "An alloy is one small ordered cell, the interfaces are undoped, and the atoms don't vibrate. Whether a layer could be grown, or would relax its strain, separate or take another structure, is untested. Each bulk layer keeps a centre of inversion, so a ferroelectric is calculated unpolarised. The superlattice's free planes can polarise. In five junctions with a titanate, barring their moves in the plane changed the r²SCAN line-up by up to 0.05 eV. Relaxed in the DFT code's r²SCAN, eleven alloys' lattice constants lay from 0.1% below to 0.8% above the interpolated ones, so an alloy's strains can be out by that much. Two B cations in equal amounts are in rock-salt order, whose gap may be far from a random alloy's. The layers share an AO plane at one interface and a BO₂ plane at the other, and the barriers are the mean of the two. Those planes leave no charge even where the cations' valences differ, so any electron gas is left out.", "definitions": "The barrier for electrons is the second layer's conduction edge less the first's, and that for holes is the first's valence edge less the second's. Of the four methods, the last is the result, and the only one that the check against measurements speaks of. The substrate only sets the lattice in the plane. Strain is positive under tension, against a lattice that in an alloy is interpolated linearly between calculated ones.", "barriers_from_the_first_layer_into_the_second_eV": {"r²SCAN": {"electrons": -0.2, "holes": 0.615}, "HSE06": {"electrons": -0.287, "holes": 0.928}, "dielectric-dependent hybrid": {"electrons": -0.102, "holes": 1.181}, "that hybrid with spin–orbit coupling": {"electrons": -0.045, "holes": 1.191}}, "calculated_alignment": "between straddling and staggered, as one barrier is under 0.1 eV", "layers": [{"material": "Sr₀.₅Pb₀.₅Sn₀.₅Ti₀.₅O₃", "is_an_ordered_model_of_an_alloy": true, "strains_along_the_cell_vectors_in_the_plane_percent": [0.0, 0.0], "principal_strains_in_the_plane_percent": [-0.0, -0.0], "strain_along_the_growth_percent": -0.1, "mean_bonds_A": {"Sn–O": 2.056, "Ti–O": 1.965}, "mean_B_O_B_angles_degrees": {"in the plane": 166.0, "across the plane": 164.3}, "electronic_permittivity_r2scan": 5.38, "share_of_exact_exchange": 0.186, "orbitals_of_the_edges_r2scan": {"valence": {"O 2p": 0.717, "Pb 6s": 0.273}, "conduction": {"O 2s": 0.086, "O 2p": 0.047, "Sn 5s": 0.087, "Ti 3d": 0.687, "Pb 6p": 0.09}}, "gap_eV": {"r²SCAN": 2.842, "HSE06": 3.69, "dielectric-dependent hybrid": 3.891, "that hybrid with spin–orbit coupling": 3.817}, "structure_before_relaxing_A": {"symbols": ["O", "O", "O", "O", "O", "O", "O", "O", "O", "O", "O", "O", "Sn", "Ti", "Ti", "Sn", "Sr", "Pb", "Sr", "Pb"], "cell": [[5.642, 0.0, 0.0], [0.0, 5.642, 0.0], [0.0, 0.0, 7.98]], "positions": [[1.26945, 1.55155, -0.199475], [4.09045, 1.26945, 0.199475], [1.55155, 4.37255, -0.199475], [4.37255, 4.09045, 0.199475], [0.282136, 0.0, 1.995], [2.538864, 2.821, 1.995], [1.26945, 1.55155, 4.189475], [4.09045, 1.26945, 3.790525], [1.55155, 4.37255, 4.189475], [4.37255, 4.09045, 3.790525], [-0.282136, 0.0, 5.985], [3.103136, 2.821, 5.985], [0.0, 0.0, 0.0], [2.821, 2.821, 0.0], [0.0, 0.0, 3.99], [2.821, 2.821, 3.99], [2.821, 0.0, 1.995], [0.0, 2.821, 1.995], [2.821, 0.0, 5.985], [0.0, 2.821, 5.985]]}, "structure_after_relaxing_A": {"symbols": ["O", "O", "O", "O", "O", "O", "O", "O", "O", "O", "O", "O", "Sn", "Ti", "Ti", "Sn", "Sr", "Pb", "Sr", "Pb"], "cell": [[5.642, 0.0, 0.0], [-0.0, 5.642, 0.0], [-0.013208, -0.003254, 7.972061]], "positions": [[1.359026, 1.510621, 7.737037], [4.090847, 1.334181, 0.171138], [1.537944, 4.304565, 7.800924], [4.269766, 4.128125, 0.235025], [0.26952, 0.056584, 2.039731], [2.548913, 2.798637, 1.946964], [1.295122, 1.453993, 4.223295], [4.147286, 1.267746, 3.815771], [1.481505, 4.371, 4.15629], [4.33367, 4.184753, 3.748766], [5.359272, -0.059838, 5.932331], [3.079879, 2.840109, 6.025098], [0.0, -0.0, -0.0], [2.821, 2.821, -0.0], [-0.006604, -0.001627, 3.986031], [2.814396, 2.819373, 3.986031], [2.829255, -0.053464, 1.991058], [-0.034136, 2.773766, 1.993004], [2.799537, 0.05021, 5.981004], [0.020928, 2.86498, 5.979057]]}}, {"material": "KTa₀.₅Sb₀.₅O₃", "is_an_ordered_model_of_an_alloy": true, "strains_along_the_cell_vectors_in_the_plane_percent": [0.3, 0.3], "principal_strains_in_the_plane_percent": [0.3, 0.3], "strain_along_the_growth_percent": -0.23, "mean_bonds_A": {"Ta–O": 1.99, "Sb–O": 1.992}, "mean_B_O_B_angles_degrees": {"in the plane": 180.0, "across the plane": 180.0}, "electronic_permittivity_r2scan": 4.2, "share_of_exact_exchange": 0.238, "orbitals_of_the_edges_r2scan": {"valence": {"O 2p": 1.0}, "conduction": {"O 2s": 0.202, "O 2p": 0.146, "Ta 6s": 0.009, "Ta 5d": 0.266, "Sb 5s": 0.375}}, "gap_eV": {"r²SCAN": 3.257, "HSE06": 4.332, "dielectric-dependent hybrid": 4.97, "that hybrid with spin–orbit coupling": 4.962}, "structure_before_relaxing_A": {"symbols": ["O", "O", "O", "O", "O", "O", "O", "O", "O", "O", "O", "O", "Ta", "Sb", "Sb", "Ta", "K", "K", "K", "K"], "cell": [[5.642, 0.0, 0.0], [0.0, 5.642, 0.0], [0.0, 0.0, 7.939612]], "positions": [[1.26945, 1.55155, -0.198514], [4.09045, 1.26945, 0.198514], [1.55155, 4.37255, -0.198514], [4.37255, 4.09045, 0.198514], [0.282066, 0.0, 1.984903], [2.538934, 2.821, 1.984903], [1.26945, 1.55155, 4.16832], [4.09045, 1.26945, 3.771292], [1.55155, 4.37255, 4.16832], [4.37255, 4.09045, 3.771292], [-0.282066, 0.0, 5.954709], [3.103066, 2.821, 5.954709], [0.0, 0.0, 0.0], [2.821, 2.821, 0.0], [0.0, 0.0, 3.969806], [2.821, 2.821, 3.969806], [2.821, 0.0, 1.984903], [0.0, 2.821, 1.984903], [2.821, 0.0, 5.954709], [0.0, 2.821, 5.954709]]}, "structure_after_relaxing_A": {"symbols": ["O", "O", "O", "O", "O", "O", "O", "O", "O", "O", "O", "O", "Ta", "Sb", "Sb", "Ta", "K", "K", "K", "K"], "cell": [[5.642, 0.0, 0.0], [0.0, 5.642, 0.0], [3.1e-05, 0.0, 7.935354]], "positions": [[1.409662, 1.409635, 7.935351], [4.23237, 1.409626, -4e-06], [1.409661, 4.232374, 7.935358], [4.232369, 4.232365, 3e-06], [2e-06, 2e-06, 1.983692], [2.821013, 2.821002, 1.983985], [1.411385, 1.411374, 3.967673], [4.230646, 1.411365, 3.967674], [1.411385, 4.230635, 3.967679], [4.230646, 4.230626, 3.967681], [5.642028, -2e-06, 5.951662], [2.821018, 2.820998, 5.951369], [0.0, -0.0, 0.0], [2.821, 2.821, 0.0], [1.5e-05, -0.0, 3.967677], [2.821015, 2.821, 3.967677], [2.821004, 5e-06, 1.983838], [1.2e-05, 2.821005, 1.983839], [2.821027, -5e-06, 5.951516], [1.9e-05, 2.820995, 5.951515]]}}], "superlattice": {"thicknesses_A": {"KTa₀.₅Sb₀.₅O₃": 21.8, "Sr₀.₅Pb₀.₅Sn₀.₅Ti₀.₅O₃": 25.9}, "atoms_held": [1, 3, 6, 8, 11, 14, 17, 20, 23, 26, 29, 31, 34, 36, 39, 42, 45, 48, 51, 53, 56, 59, 63, 66, 70, 73, 76, 79, 82, 85, 89, 92, 95, 98, 102, 105, 108, 111, 115, 118], "structure_before_relaxing_A": {"symbols": ["O", "O", "O", "O", "O", "O", "O", "O", "O", "O", "O", "O", "O", "O", "O", "O", "O", "O", "O", "O", "O", "O", "O", "O", "O", "O", "O", "O", "O", "O", "O", "O", "O", "Ta", "Ta", "Ta", "Sb", "Sb", "Sb", "Sb", "Sb", "Ta", "Ta", "Ta", "K", "K", "K", "K", "K", "K", "K", "K", "K", "K", "K", "O", "O", "O", "O", "O", "O", "O", "O", "O", "O", "O", "O", "O", "O", "O", "O", "O", "O", "O", "O", "O", "O", "O", "O", "O", "O", "O", "O", "O", "O", "O", "O", "O", "O", "O", "O", "O", "O", "O", "Sn", "Sn", "Sn", "Ti", "Ti", "Ti", "Ti", "Ti", "Ti", "Ti", "Sn", "Sn", "Sn", "Sr", "Sr", "Sr", "Pb", "Pb", "Pb", "Sr", "Sr", "Sr", "Sr", "Pb", "Pb", "Pb"], "cell": [[5.642, 0.0, 0.0], [0.0, 5.642, 0.0], [-0.042841, -0.010576, 47.731422]], "positions": [[1.409631, 1.409635, -3e-06], [1.409662, 1.409635, 7.935351], [1.409693, 1.409635, 15.870705], [4.232401, 1.409626, 7.93535], [4.232432, 1.409626, 15.870704], [1.40963, 4.232374, 4e-06], [1.409661, 4.232374, 7.935358], [1.409692, 4.232374, 15.870712], [4.2324, 4.232365, 7.935357], [4.232431, 4.232365, 15.870711], [2e-06, 2e-06, 1.983692], [3.3e-05, 2e-06, 9.919046], [6.4e-05, 2e-06, 17.8544], [2.821013, 2.821002, 1.983985], [2.821044, 2.821002, 9.919339], [2.821075, 2.821002, 17.854693], [1.411385, 1.411374, 3.967673], [1.411416, 1.411374, 11.903027], [1.411447, 1.411374, 19.838381], [4.230646, 1.411365, 3.967674], [4.230677, 1.411365, 11.903028], [4.230708, 1.411365, 19.838382], [1.411385, 4.230635, 3.967679], [1.411416, 4.230635, 11.903033], [1.411447, 4.230635, 19.838387], [4.230646, 4.230626, 3.967681], [4.230677, 4.230626, 11.903035], [4.230708, 4.230626, 19.838389], [2.8e-05, -2e-06, 5.951662], [5.9e-05, -2e-06, 13.887016], [2.821018, 2.820998, 5.951369], [2.821049, 2.820998, 13.886723], [2.82108, 2.820998, 21.822077], [0.0, 0.0, 0.0], [3.1e-05, 0.0, 7.935354], [6.2e-05, 0.0, 15.870708], [2.821031, 2.821, 7.935354], [2.821062, 2.821, 15.870708], [1.5e-05, 0.0, 3.967677], [4.6e-05, 0.0, 11.903031], [7.7e-05, 0.0, 19.838385], [2.821015, 2.821, 3.967677], [2.821046, 2.821, 11.903031], [2.821077, 2.821, 19.838385], [2.821004, 5e-06, 1.983838], [2.821035, 5e-06, 9.919192], [2.821066, 5e-06, 17.854546], [1.2e-05, 2.821005, 1.983839], [4.3e-05, 2.821005, 9.919193], [7.4e-05, 2.821005, 17.854547], [2.821027, -5e-06, 5.951516], [2.821058, -5e-06, 13.88687], [1.9e-05, 2.820995, 5.951515], [5e-05, 2.820995, 13.886869], [8.1e-05, 2.820995, 21.822223], [1.369017, 1.513061, 23.580214], [1.355809, 1.509807, 31.552275], [1.342601, 1.506553, 39.524336], [4.08763, 1.333368, 23.986376], [4.074422, 1.330114, 31.958437], [4.061214, 1.32686, 39.930498], [4.090847, 1.334181, 0.171138], [1.547935, 4.307006, 23.644101], [1.534727, 4.303752, 31.616162], [1.521519, 4.300498, 39.588223], [4.266549, 4.127311, 24.050263], [4.253341, 4.124057, 32.022324], [4.240133, 4.120804, 39.994385], [4.269766, 4.128125, 0.235025], [0.266303, 0.055771, 25.854969], [0.253095, 0.052517, 33.82703], [0.239887, 0.049263, 41.799091], [2.545696, 2.797823, 25.762202], [2.532488, 2.794569, 33.734263], [2.51928, 2.791315, 41.706324], [1.291905, 1.453179, 28.038533], [1.278697, 1.449925, 36.010594], [1.265489, 1.446672, 43.982655], [4.144069, 1.266933, 27.631009], [4.130861, 1.263678, 35.60307], [4.117653, 1.260424, 43.575131], [1.478288, 4.370186, 27.971528], [1.46508, 4.366932, 35.943589], [1.451872, 4.363679, 43.91565], [4.330453, 4.183939, 27.564004], [4.317245, 4.180686, 35.536065], [4.304037, 4.177432, 43.508126], [5.369263, 5.584602, 21.775508], [5.356055, 5.581349, 29.747569], [5.342847, 5.578095, 37.71963], [5.329639, 5.574841, 45.691691], [3.076662, 2.839295, 29.840336], [3.063454, 2.836042, 37.812397], [3.050246, 2.832787, 45.784458], [-0.003217, -0.000813, 23.815238], [-0.016425, -0.004067, 31.787299], [-0.029633, -0.007321, 39.75936], [2.817783, 2.820186, 23.815238], [2.804575, 2.816932, 31.787299], [2.791367, 2.813678, 39.75936], [2.821, 2.821, -0.0], [-0.009821, -0.00244, 27.801269], [-0.023029, -0.005694, 35.77333], [-0.036237, -0.008948, 43.745391], [2.811179, 2.81856, 27.801269], [2.797971, 2.815305, 35.77333], [2.784763, 2.812052, 43.745391], [2.826038, 5.587723, 25.806296], [2.81283, 5.584469, 33.778357], [2.799622, 5.581215, 41.750418], [5.604647, 2.772952, 25.808242], [5.591439, 2.769698, 33.780303], [5.578231, 2.766444, 41.752364], [2.809528, 0.052651, 21.824181], [2.79632, 0.049397, 29.796242], [2.783112, 0.046143, 37.768303], [2.769904, 0.042889, 45.740364], [0.017711, 2.864166, 29.794295], [0.004503, 2.860912, 37.766356], [-0.008705, 2.857658, 45.738417]]}, "structure_after_relaxing_A": {"symbols": ["O", "O", "O", "O", "O", "O", "O", "O", "O", "O", "O", "O", "O", "O", "O", "O", "O", "O", "O", "O", "O", "O", "O", "O", "O", "O", "O", "O", "O", "O", "O", "O", "O", "Ta", "Ta", "Ta", "Sb", "Sb", "Sb", "Sb", "Sb", "Ta", "Ta", "Ta", "K", "K", "K", "K", "K", "K", "K", "K", "K", "K", "K", "O", "O", "O", "O", "O", "O", "O", "O", "O", "O", "O", "O", "O", "O", "O", "O", "O", "O", "O", "O", "O", "O", "O", "O", "O", "O", "O", "O", "O", "O", "O", "O", "O", "O", "O", "O", "O", "O", "O", "Sn", "Sn", "Sn", "Ti", "Ti", "Ti", "Ti", "Ti", "Ti", "Ti", "Sn", "Sn", "Sn", "Sr", "Sr", "Sr", "Pb", "Pb", "Pb", "Sr", "Sr", "Sr", "Sr", "Pb", "Pb", "Pb"], "cell": [[5.642, 0.0, 0.0], [0.0, 5.642, 0.0], [-0.042841, -0.010576, 47.731422]], "positions": [[1.384681, 1.35232, 47.614537], [1.409662, 1.409635, 7.935351], [1.406461, 1.407943, 15.856894], [4.232401, 1.409626, 7.93535], [4.23451, 1.407915, 15.873574], [1.435682, 4.205972, -0.115126], [1.409661, 4.232374, 7.935358], [1.406401, 4.233838, 15.860215], [4.2324, 4.232365, 7.935357], [4.23458, 4.233845, 15.876878], [0.041627, -0.010229, 1.986177], [3.3e-05, 2e-06, 9.919046], [0.029056, 0.005678, 17.855865], [2.794136, 2.823841, 1.970169], [2.821044, 2.821002, 9.919339], [2.790966, 2.814976, 17.844487], [1.413398, 1.413355, 3.966737], [1.411416, 1.411374, 11.903027], [1.435297, 1.381073, 19.916756], [4.236456, 1.413636, 3.944394], [4.230677, 1.411365, 11.903028], [4.213652, 1.391064, 19.821462], [1.414377, 4.234132, 3.972062], [1.411416, 4.230635, 11.903033], [1.431367, 4.25411, 19.897031], [4.234452, 4.234567, 3.949356], [4.230677, 4.230626, 11.903035], [4.212482, 4.249331, 19.803242], [-0.003654, 0.001676, 5.951572], [5.9e-05, -2e-06, 13.887016], [2.827851, 2.820734, 5.953578], [2.821049, 2.820998, 13.886723], [2.902257, 2.841189, 21.784496], [-0.011215, 0.083804, 0.023893], [3.1e-05, 0.0, 7.935354], [0.003407, 0.000595, 15.857407], [2.821031, 2.821, 7.935354], [2.819739, 2.820709, 15.871751], [0.004046, 0.003136, 3.972548], [4.6e-05, 0.0, 11.903031], [-5.7e-05, -0.00168, 19.821053], [2.820133, 2.825987, 3.948535], [2.821046, 2.821, 11.903031], [2.834746, 2.821941, 19.862258], [2.822605, 0.023232, 1.970219], [2.821035, 5e-06, 9.919192], [2.821008, 0.000672, 17.834224], [0.002662, 2.843143, 1.962395], [4.3e-05, 2.821005, 9.919193], [0.002556, 2.820956, 17.850344], [2.823513, 0.001928, 5.948482], [2.821058, -5e-06, 13.88687], [0.000192, 2.821791, 5.948102], [5e-05, 2.820995, 13.886869], [-0.004634, 2.8218, 21.893974], [1.502209, 1.401257, 23.687577], [1.355809, 1.509807, 31.552275], [1.342563, 1.503872, 39.547203], [4.170527, 1.39096, 23.909809], [4.074422, 1.330114, 31.958437], [4.046698, 1.312395, 39.92016], [4.23292, 1.374208, -0.001513], [1.528224, 4.254265, 23.726698], [1.534727, 4.303752, 31.616162], [1.519419, 4.29785, 39.605708], [4.224615, 4.19662, 23.978723], [4.253341, 4.124057, 32.022324], [4.248046, 4.111774, 39.984561], [4.232306, 4.205891, -0.002466], [0.22411, -0.033795, 25.865425], [0.253095, 0.052517, 33.82703], [0.191205, -0.051193, 41.80404], [2.654308, 2.782149, 25.765431], [2.532488, 2.794569, 33.734263], [2.563022, 2.798407, 41.719965], [1.304341, 1.424611, 28.014399], [1.278697, 1.449925, 36.010594], [1.238465, 1.438068, 43.905639], [4.135837, 1.240264, 27.661205], [4.130861, 1.263678, 35.60307], [4.077359, 1.178768, 43.651491], [1.480208, 4.3511, 27.972713], [1.46508, 4.366932, 35.943589], [1.485847, 4.375696, 43.892954], [4.346003, 4.145501, 27.576384], [4.317245, 4.180686, 35.536065], [4.35997, 4.096039, 43.606787], [5.507403, 5.620432, 21.765917], [5.358929, 5.534045, 29.750447], [5.342847, 5.578095, 37.71963], [5.469218, 5.538473, 45.751256], [3.079849, 2.836512, 29.845319], [3.063454, 2.836042, 37.812397], [2.95751, 2.780339, 45.796273], [0.0193, 0.007017, 23.822105], [-0.016425, -0.004067, 31.787299], [-0.033065, 0.002585, 39.754708], [2.774783, 2.797937, 23.847375], [2.804575, 2.816932, 31.787299], [2.799064, 2.805356, 39.762428], [2.824557, 2.921376, 0.046062], [-0.010362, 0.031457, 27.80027], [-0.023029, -0.005694, 35.77333], [-0.007311, 0.023592, 43.739372], [2.806109, 2.814317, 27.812024], [2.797971, 2.815305, 35.77333], [2.779278, 2.795014, 43.765728], [2.81761, 5.620927, 25.789339], [2.81283, 5.584469, 33.778357], [2.797477, 5.58004, 41.764986], [5.527397, 2.919973, 25.769318], [5.591439, 2.769698, 33.780303], [5.591855, 2.888026, 41.76812], [2.844904, -0.006808, 21.908972], [2.792716, 0.051758, 29.797794], [2.783112, 0.046143, 37.768303], [2.77737, 0.051445, 45.779456], [0.00248, 2.931872, 29.778854], [0.004503, 2.860912, 37.766356], [-0.094971, 2.967623, 45.770895]]}}, "run_times": ["r²SCAN relaxation of a strained layer in the DFT code, 4 runs (20 atoms): 32 to 89 s each on 16 vCPUs (AMD EPYC, Intel Xeon).", "r²SCAN bands and permittivity of a strained layer in the DFT code, 2 runs (20 atoms): 65 to 138 s each on 16 vCPUs (AMD EPYC, Intel Xeon).", "r²SCAN, HSE06, dielectric-dependent hybrid and spin–orbit levels of a strained layer in the DFT code, 2 runs (20 atoms): 112 to 170 s each on 16 vCPUs (AMD EPYC).", "r²SCAN relaxation of the superlattice (120 atoms): 485 s on 16 vCPUs (Intel Xeon)."]}